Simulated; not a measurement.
{"formula": "BaSi7N10", "space_group": "Pc", "property": "point defect", "of": {"defect": "N vacancy", "site": ["N", "2a", 0.2154, 0.159, 0.3417]}, "method": {"name": "DD-RSH-CAM supercell at one k-point, with the atoms held where r²SCAN left them after a search in PBEsol, and corrected for its size", "program": "VASP 6.6.1, with our DFT code for the band gap and the permittivities, and pydefect 0.10.1 for the correction", "known_error": "Seven anion vacancies' levels were 0.2 eV from measured ones on average."}, "notes": ["The remaining notes are on the crystal's structure and ground state.", "The gap in r²SCAN is typically 20 to 30% too narrow, by our tests."], "caution": "Some of these results are doubtful; see the notes after them.", "values": {"host_band_gap_eV": 6.31, "stable_charges": [3, 1, 0, -1, -2, -3], "further_charges_may_be_stable": true, "transition_levels": [{"charges": "+3/+1", "above_valence_band_eV": 1.29, "below_conduction_band_eV": 5.02}, {"charges": "+1/0", "above_valence_band_eV": 3.78, "below_conduction_band_eV": 2.52}, {"charges": "0/-1", "above_valence_band_eV": 4.42, "below_conduction_band_eV": 1.89}, {"charges": "-1/-2", "above_valence_band_eV": 5.54, "below_conduction_band_eV": 0.77}, {"charges": "-2/-3", "above_valence_band_eV": 5.56, "below_conduction_band_eV": 0.75}]}, "structure": {"cell": {"a": 6.873, "b": 6.718, "c": 9.626, "beta": 106.22}, "sites": [["Ba", "2a", 0.0003, 0.0947, 0.0009], ["Si", "2a", 0.1103, 0.3759, 0.3648], ["Si", "2a", 0.2932, 0.3655, 0.6798], ["Si", "2a", 0.4202, 0.0269, 0.3442], ["Si", "2a", 0.476, 0.3713, 0.9851], ["Si", "2a", 0.603, 0.0276, 0.6563], ["Si", "2a", 0.6635, 0.3814, 0.2888], ["Si", "2a", 0.8508, 0.3939, 0.5996], ["N", "2a", 0.0718, 0.3885, 0.5407], ["N", "2a", 0.2154, 0.159, 0.3417], ["N", "2a", 0.2559, 0.4156, 0.8487], ["N", "2a", 0.3913, 0.1324, 0.6963], ["N", "2a", 0.4616, 0.4629, 0.1487], ["N", "2a", 0.5137, 0.1171, 0.0003], ["N", "2a", 0.6379, 0.1307, 0.307], ["N", "2a", 0.6744, 0.4996, 0.9486], ["N", "2a", 0.8009, 0.1678, 0.6546], ["N", "2a", 0.881, 0.4223, 0.2352]], "relaxed_in": "r²SCAN", "starting_structure": "a calculated one from the Materials Project"}, "ground_state": {"method": "r²SCAN", "program": "our DFT code", "energy_above_hull_meV_per_atom": 0, "magnetic_order": "none"}, "notes_on_the_results": {"notes": ["Charges from +3 to −3 were calculated, in a supercell of 72 atoms whose images lie 9.6 Å apart. There, at one mean-value k-point, away from Γ, VASP relaxed 22 defect structures with PBEsol, and then, with r²SCAN, the best at each charge that the defect held. A relaxation stops, often at its first step in the second functional, once it is predicted to gain under 4 meV more in the first or 8 meV in the second, and that gain is counted. One that runs out of steps may have up to 50 meV left. The size correction (after Kumagai and Oba) uses a static permittivity of 10.6 to 13.8 by axis. Of three sites it is on the one that is lowest at a charge of +3, by 1.14 and 1.76 eV in PBEsol. Its other charges were started only there, and on another site its levels may differ. Of the ten sites that N has, only three were calculated.", "VASP then ran DD-RSH-CAM on seven of the defect's structures and on the perfect cell, with the atoms held. Those are the states that were stable in r²SCAN or might become so, and the hybrid hasn't tested any other charge. The valence-band top is the perfect cell's highest level, moved by r²SCAN's step from its k-point to the true top, and the gap of 6.3 eV is DD-RSH-CAM's by our DFT code. DD-RSH-CAM's share of exact exchange falls from 100% at short range to 24% at long range, which is the inverse of the crystal's electronic permittivity, and is half way between at 0.3 Å.", "As the Fermi level rises through the gap, the defect's charge seems to go from +3 to +1, then 0, then −1, then −2, then −3. (+3/+1) lies 1.29 eV above the valence-band top and 5.02 eV below the conduction-band bottom. It takes more than one electron at once, but there the charge +2 lies 0.04 eV higher, so near that a negative U isn't shown. (+1/0) lies 3.78 eV above the valence-band top and 2.52 eV below the conduction-band bottom. (0/−1) lies 4.42 eV above the valence-band top and 1.89 eV below the conduction-band bottom. (−1/−2) lies 5.54 eV above the valence-band top and 0.77 eV below the conduction-band bottom. (−2/−3) lies 5.56 eV above the valence-band top and 0.75 eV below the conduction-band bottom.", "Counting from the valence-band top, the study from r²SCAN's energies, in HSE06's gap of 5.3 eV, has (+3/+2) at 0.51 eV; (+2/+1) at 0.52 eV; (+1/0) at 3.18 eV; (0/−1) at 3.84 eV; (−1/−2) at 4.85 eV; (−2/−3) at 4.88 eV. That puts (+3/+2) 4.77 eV, (+2/+1) 4.76 eV, (+1/0) 2.10 eV, (0/−1) 1.43 eV, (−1/−2) 0.42 eV and (−2/−3) 0.39 eV below HSE06's conduction-band bottom.", "At a charge of +3, its 2 nearest Si (at first 1.66 Å away) move about 0.6 Å outwards. At a charge of +1, its 2 nearest Si (at first 1.66 Å away) move about 0.05 Å inwards. At a charge of 0, with one unpaired electron and 59% of the atoms' spin on two Si, its 2 nearest Si (at first 1.66 Å away) move about 0.05 Å inwards. At a charge of −1, its 2 nearest Si (at first 1.66 Å away) move by up to 0.1 Å outwards and 0.2 Å inwards. At a charge of −2, with one unpaired electron and 45% of the atoms' spin on one Si, its 2 nearest Si (at first 1.66 Å away) move by up to 0.1 Å outwards and 0.5 Å inwards.", "At a charge of +2, DD-RSH-CAM leaves a force of 0.8 eV/Å, net of any in the perfect cell, on an atom of a localised state that misses being stable by 0.04 eV, so that state might gain up to some tenths of an eV by relaxing.", "The study in r²SCAN has these doubts, which the hybrid hasn't tested. A separate search, for the crystal's doping limits, found this defect lower, with a formation energy at the valence-band top of 6.32 eV at a charge of −1, 10.78 eV at −2 and 15.71 eV at −3, though perhaps on another site. So a stable charge or a level may be missing or wrong here.", "The charge −2 is stable by only 0.01 eV, which is within this method's error, so it may not be stable at all. In the study in r²SCAN, the last hole at a charge of +3 is bound hardly more deeply, if at all, than one that traps itself in the perfect crystal, which gains 0.48 eV with its self-interaction avoided. So it may belong or pass to the host, and that charge may not be stable. In the study in r²SCAN, the last electron at a charge of −2 and −3 is bound hardly more deeply, if at all, than one that traps itself in the perfect crystal, which gains perhaps 0.46 eV with its self-interaction avoided. So it may belong or pass to the host, and those charges may not be stable."]}, "run_times": {"this_property": ["Our DFT code, r²SCAN DFPT permittivity and Born charges with their ground state (36 atoms, 24 k-points, further k-points of its own for the field's response): 26 s on 16 vCPUs (AMD EPYC).", "Our DFT code, RPA@r²SCAN dielectric matrix at one q-point with its ground state (36 atoms, 2 k-points, 1,780 empty bands, 150 eV screening cutoff): 82 s on 16 vCPUs (AMD EPYC).", "Our DFT code, DD-RSH-CAM single point (36 atoms, 12 k-points): 1.9 min on 16 vCPUs (AMD EPYC).", "Our DFT code, DD-RSH-CAM's screened stand-in single point with band energies (36 atoms, 12 k-points, bands at 1 k-point): 2.1 min on 16 vCPUs (AMD EPYC).", "Our DFT code, r²SCAN single point (36 atoms, 24 k-points): 26 s on 4 vCPUs (AMD EPYC).", "Our DFT code, HSE06 single point with band energies (36 atoms, 12 k-points, bands at 1 k-point): 98 s on 16 vCPUs (AMD EPYC).", "Our DFT code, r²SCAN single point with band energies (36 atoms, 48 k-points, bands at 4 k-points): 15 s on 16 vCPUs (AMD EPYC).", "Our DFT code, r²SCAN DFPT Γ-point phonons, permittivity and Born charges with their ground state (36 atoms, 24 k-points, further k-points of its own for the field's response): 1.8 min on 16 vCPUs (AMD EPYC).", "pydefect, finite-size charge corrections, 31 runs: 2 to 3 s each on 4 vCPUs (AMD EPYC), summing to 85 s.", "Its runs, timed or not, include those on the perfect crystal, and the semilocal search for the defect's structures."]}}